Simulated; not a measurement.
{"material": "amorphous SiO₂/largely crystalline HfO₂ with an oxide layer of 50% Ga and 50% Sc, at 3.6×10¹⁴ cations/cm²", "family": "thinner and thicker dipole layers between amorphous silica and largely crystalline hafnia", "design": {"dopant": "Sc", "codopant": "Ga", "share": 50, "cations": 4}, "added_cations_1e14_per_cm2": {"Ga": 1.81, "Sc": 1.81}, "method": "Learned potentials made this structure. NEP89 quenched the two films, and PET-MAD relaxed them, and then, with every mass set to 25 u, melted the middle of the stack at 5000 K, held it at 3200 K for 4.5 ps, cooled it to 1400 K in 9 ps and then to 100 K, and relaxed it. r²SCAN at 500 eV (PAW, Γ point, dipole correction) then relaxed it for up to 12 steps, towards 0.12 eV/Å. Atoms tagged 0 stayed where the potentials put them, and those tagged 2 moved as one body. The undoped stacks' and crystalline oxides' values were calculated beforehand in the DFT code, with the same PAW files. A threshold shift is the vacuum step of a blank, which is the same stack with a layer of HfO₂, less this stack's. The blank's layer has as many cations as this one. What HSE06 adds to the blank is taken from a blank with eight. No cell was tested for whether bonds still join the silica to the hafnia.", "check_against_measurements": "At this dose the method failed its check. With La, Al and Y, mean shifts from the blank were 0.165 V off, where predicting no shift gives 0.166, though the three came out in the measured order. From the stack with no layer, which wasn't the check's zero, they were 0.05 V off. The measured values were interpolated or scaled from other doses, and the other elements and quantities are unchecked at this one. No measured shift was compared for Ga. Measured with Sc alone, in other stacks: −0.05 V for a whole film of its oxide, with fixed charge taken out (Adachi et al., ECS Transactions 11(4), 157, 2007).", "limits": "There is no silicon channel, gate metal or fixed charge, and the layer was put at the interface by hand. The potentials have no explicit long-range electrostatics. PET-MAD's energies favour large dipoles more than r²SCAN's do, so it probably exaggerates differences between layers. The slab's free faces can set its gap. The melt's height is fixed by an assumed volume for each oxide, which the added thickness mostly repeats.", "note": "This is one small glass. Its step scatters from glass to glass by 0.6 to 1.2 V, depending on the layer, so only the mean of many is a prediction. A state's shares are as the DFT code divides it among the atoms, and another division would give other shares.", "zero_of_the_shifts": "The blank only adds HfO₂ to HfO₂, which should shift nothing, yet its vacuum step lies 0.21 ± 0.05 V from that of the stack with no layer, for an unknown cause. So the zero of these shifts is unsure by about that much, and those from the blank were mostly more negative than the measured ones. This layer's mean shift is negative from the blank and positive from the stack with no layer, so the calculation doesn't show which way it moves a threshold.", "threshold_shift_of_all_cells_V": {"mean": -0.055, "standard_error": 0.077, "cells": 127, "mean_from_the_stack_with_no_layer": 0.153}, "r2SCAN": {"vacuum_step_hafnia_less_silica_eV": -0.995, "slab_gap_eV": 4.35, "highest_filled_state_shares": {"Si": 0.0, "O": 0.94, "Hf": 0.06, "Sc": 0.01, "Ga": 0.0}, "lowest_empty_state_shares": {"Si": 0.04, "O": 0.45, "Hf": 0.44, "Sc": 0.02, "Ga": 0.05}, "threshold_shift_V": -1.221, "largest_force_left_eV_per_angstrom": 0.182, "dopants": {"Ga": {"effective_coordination_number": 3.47, "oxygen_bond_angstrom": 1.811, "share_of_its_oxygens_on_Si": 0.71, "share_of_its_oxygens_on_Hf": 0.43}, "Sc": {"effective_coordination_number": 5.64, "oxygen_bond_angstrom": 2.094, "share_of_its_oxygens_on_Si": 0.46, "share_of_its_oxygens_on_Hf": 0.85}}, "Si_O_Si_bridges": 40, "oxygens_on_one_Si": 16, "O_O_bonds": 0}, "structure_from_the_learned_potentials": {"cell_angstrom": [10.5, 10.5, 27.0], "elements": "Si O Si Si Si O O Si O O Si O O O O O Si O Si O O O O Si O Si Si O O O O Si O O O Si Si Si O O O Si Si Si Si O Si O O O O O O Si O O Si O O O O O O O O O Si O O Si O O Hf Hf O O O O Hf O Hf O O O O O O O Hf O O O O Hf Hf O O O Hf Hf O O Hf Hf O O O Hf O O O O O O O Hf Hf O Hf O O O O O O O O Hf O Hf O Hf Hf O O Hf O Hf O Hf O Hf Hf O O Sc Ga O O O Sc O Ga O", "tags": "0001010000011000011101010110001101000011101101101010110000110100111010112122212111221112112122221221222122112211222122111122111212112112212211111111111111", "positions_angstrom": [[4.517, 4.554, 6.115], [3.075, 4.313, 6.809], [4.161, 9.939, 6.133], [6.972, 7.847, 12.105], [8.043, 7.101, 6.198], [3.995, 0.772, 10.25], [4.951, 3.144, 5.459], [3.866, 0.668, 8.613], [1.1, 3.578, 8.475], [8.564, 9.489, 8.564], [5.426, 1.963, 6.476], [7.495, 0.257, 10.552], [8.201, 2.614, 13.763], [9.339, 2.092, 8.204], [1.422, 2.11, 6.368], [8.844, 5.83, 5.602], [1.598, 0.598, 6.949], [5.568, 7.953, 16.172], [2.874, 1.144, 11.413], [7.706, 8.128, 10.666], [9.036, 8.365, 6.26], [4.612, 4.441, 11.526], [6.899, 2.22, 7.041], [0.899, 8.288, 16.872], [2.257, 0.732, 8.427], [5.937, 5.209, 11.007], [8.419, 9.48, 10.146], [7.51, 6.721, 7.696], [4.508, 1.939, 7.83], [8.569, 0.456, 6.307], [0.993, 9.68, 13.056], [0.146, 10.433, 11.828], [5.689, 4.797, 7.222], [0.85, 6.864, 13.642], [2.621, 10.382, 5.913], [6.006, 6.187, 7.995], [9.541, 4.578, 6.317], [8.461, 1.982, 6.822], [6.199, 6.447, 12.024], [5.74, 5.882, 9.546], [9.96, 9.496, 10.728], [9.264, 9.726, 7.097], [3.638, 3.93, 12.693], [1.92, 6.423, 12.554], [1.624, 3.633, 6.922], [9.199, 5.42, 12.455], [8.958, 1.218, 14.012], [5.227, 0.574, 5.661], [7.099, 4.109, 11.15], [0.638, 4.596, 6.058], [8.203, 0.095, 14.914], [5.017, 7.252, 7.274], [9.393, 0.626, 12.549], [2.593, 9.177, 13.125], [9.304, 4.631, 7.951], [4.519, 5.859, 5.124], [5.155, 7.275, 5.647], [0.322, 10.137, 7.141], [7.432, 0.174, 17.603], [8.469, 7.646, 15.994], [6.736, 7.377, 5.263], [2.756, 7.835, 12.238], [4.384, 8.617, 5.226], [4.37, 9.854, 7.772], [1.322, 0.797, 11.101], [9.995, 3.712, 10.469], [10.466, 4.608, 11.789], [8.979, 3.137, 5.8], [3.953, 0.107, 18.0], [10.008, 3.449, 8.836], [2.922, 2.649, 11.936], [0.468, 3.791, 13.128], [3.734, 2.894, 20.355], [1.777, 5.494, 17.971], [8.977, 1.483, 19.87], [3.736, 1.521, 21.83], [1.987, 4.011, 20.053], [5.393, 10.462, 15.881], [0.235, 2.897, 20.351], [5.691, 1.364, 13.001], [5.452, 6.482, 17.679], [5.564, 2.486, 16.03], [5.482, 1.483, 19.869], [3.732, 6.781, 21.801], [2.688, 1.271, 15.73], [7.315, 5.345, 17.554], [1.882, 7.021, 16.726], [1.989, 9.268, 20.041], [4.549, 1.349, 14.562], [9.573, 5.341, 15.394], [7.234, 4.342, 21.874], [0.092, 0.543, 16.976], [3.731, 4.339, 21.876], [0.237, 8.151, 20.322], [5.482, 5.489, 21.439], [8.983, 4.008, 20.059], [7.214, 7.932, 18.191], [3.74, 9.577, 21.86], [8.987, 0.227, 21.447], [9.504, 7.001, 14.294], [5.482, 4.009, 20.064], [0.236, 4.342, 21.868], [7.237, 8.148, 20.326], [3.917, 9.112, 16.622], [0.234, 6.781, 21.793], [5.48, 6.736, 19.847], [0.411, 2.538, 18.316], [8.865, 6.574, 17.738], [5.492, 9.266, 20.044], [1.986, 6.741, 19.843], [3.998, 7.92, 18.206], [2.889, 5.287, 13.159], [7.232, 1.523, 21.831], [0.238, 9.579, 21.86], [0.236, 1.522, 21.821], [7.237, 9.21, 16.226], [3.738, 8.149, 20.323], [7.232, 6.782, 21.802], [7.086, 4.058, 15.972], [10.427, 8.094, 18.138], [8.964, 3.008, 16.295], [4.025, 3.285, 14.148], [8.978, 6.738, 19.844], [7.241, 9.578, 21.865], [7.161, 2.642, 18.23], [3.664, 2.582, 18.086], [10.463, 1.594, 14.61], [1.986, 5.489, 21.432], [1.914, 9.56, 17.086], [7.232, 2.895, 20.357], [10.35, 5.317, 18.092], [5.657, 1.285, 17.758], [8.984, 5.489, 21.434], [0.175, 8.604, 15.458], [3.767, 5.223, 18.011], [5.489, 0.227, 21.448], [1.99, 1.485, 19.868], [0.136, 3.681, 15.135], [8.987, 9.266, 20.042], [1.99, 0.227, 21.446], [2.972, 9.181, 14.683], [9.104, 1.648, 17.749], [2.069, 1.179, 17.785], [1.765, 4.16, 16.265], [1.123, 5.69, 11.322], [1.013, 10.479, 15.232], [6.299, 0.183, 11.852], [5.888, 9.026, 12.387], [5.311, 5.117, 16.145], [8.098, 7.903, 13.259], [3.84, 3.866, 16.408], [3.33, 0.1, 12.638], [7.812, 4.175, 12.809], [7.072, 4.913, 14.271]]}, "structure_after_r2SCAN": {"cell_angstrom": [10.5, 10.5, 27.0], "elements": "Si O Si Si Si O O Si O O Si O O O O O Si O Si O O O O Si O Si Si O O O O Si O O O Si Si Si O O O Si Si Si Si O Si O O O O O O Si O O Si O O O O O O O O O Si O O Si O O Hf Hf O O O O Hf O Hf O O O O O O O Hf O O O O Hf Hf O O O Hf Hf O O Hf Hf O O O Hf O O O O O O O Hf Hf O Hf O O O O O O O O Hf O Hf O Hf Hf O O Hf O Hf O Hf O Hf Hf O O Sc Ga O O O Sc O Ga O", "tags": "0001010000011000011101010110001101000011101101101010110000110100111010112122212111221112112122221221222122112211222122111122111212112112212211111111111111", "positions_angstrom": [[4.517, 4.554, 6.115], [3.075, 4.313, 6.809], [4.161, 9.939, 6.133], [6.8, 7.95, 12.147], [8.043, 7.101, 6.198], [4.036, 0.809, 10.237], [4.951, 3.144, 5.459], [3.866, 0.668, 8.613], [1.1, 3.578, 8.475], [8.564, 9.489, 8.564], [5.426, 1.963, 6.476], [7.361, 0.268, 10.43], [7.996, 2.677, 13.75], [9.339, 2.092, 8.204], [1.422, 2.11, 6.368], [8.844, 5.83, 5.602], [1.598, 0.598, 6.949], [5.676, 7.857, 15.903], [2.824, 1.231, 11.329], [7.667, 8.173, 10.768], [9.036, 8.365, 6.26], [4.444, 4.588, 11.424], [6.899, 2.22, 7.041], [1.014, 8.262, 16.542], [2.257, 0.732, 8.427], [5.838, 5.285, 11.016], [8.338, 9.506, 10.138], [7.51, 6.721, 7.696], [4.508, 1.939, 7.83], [8.569, 0.456, 6.307], [0.921, 9.792, 12.881], [0.106, 10.584, 11.672], [5.689, 4.797, 7.222], [0.596, 6.967, 13.29], [2.621, 10.382, 5.913], [6.006, 6.187, 7.995], [9.541, 4.578, 6.317], [8.461, 1.982, 6.822], [6.13, 6.481, 12.077], [5.735, 5.962, 9.551], [9.876, 9.562, 10.697], [9.264, 9.726, 7.097], [3.526, 4.024, 12.618], [1.793, 6.483, 12.375], [1.624, 3.633, 6.922], [9.114, 5.522, 12.159], [8.956, 1.358, 13.798], [5.227, 0.574, 5.661], [6.934, 4.121, 11.19], [0.638, 4.596, 6.058], [8.27, 0.125, 14.57], [5.017, 7.252, 7.274], [9.422, 0.985, 12.273], [2.499, 9.21, 12.938], [9.304, 4.631, 7.951], [4.519, 5.859, 5.124], [5.155, 7.275, 5.647], [0.322, 10.137, 7.141], [7.513, 0.023, 17.202], [8.552, 7.557, 15.841], [6.736, 7.377, 5.263], [2.637, 7.88, 12.024], [4.384, 8.617, 5.226], [4.37, 9.854, 7.772], [1.305, 0.877, 10.91], [9.943, 3.663, 10.445], [10.425, 4.667, 11.663], [8.979, 3.137, 5.8], [4.071, -0.059, 17.7], [10.008, 3.449, 8.836], [2.817, 2.739, 11.837], [0.338, 3.943, 13.072], [3.894, 2.729, 20.094], [2.006, 5.634, 17.676], [9.138, 1.318, 19.608], [3.896, 1.357, 21.568], [2.147, 3.847, 19.792], [5.386, 10.349, 15.51], [0.396, 2.733, 20.089], [5.541, 1.469, 12.727], [5.694, 6.412, 17.427], [5.626, 2.367, 15.792], [5.643, 1.319, 19.608], [3.892, 6.617, 21.539], [2.673, 1.287, 15.475], [7.518, 5.159, 17.352], [2.15, 7.116, 16.323], [2.15, 9.104, 19.78], [4.509, 1.314, 14.361], [10.071, 5.554, 15.529], [7.395, 4.178, 21.612], [0.049, 0.398, 16.72], [3.891, 4.175, 21.614], [0.398, 7.987, 20.06], [5.643, 5.325, 21.178], [9.143, 3.844, 19.797], [7.34, 7.692, 17.979], [3.901, 9.413, 21.598], [9.148, 0.063, 21.186], [9.285, 6.767, 14.1], [5.643, 3.845, 19.802], [0.397, 4.178, 21.607], [7.398, 7.984, 20.064], [3.961, 8.926, 16.349], [0.394, 6.617, 21.532], [5.64, 6.572, 19.586], [0.548, 2.37, 18.038], [9.117, 6.357, 17.483], [5.652, 9.102, 19.783], [2.147, 6.577, 19.582], [4.126, 7.758, 17.954], [2.733, 5.366, 13.099], [7.392, 1.359, 21.569], [0.399, 9.415, 21.598], [0.397, 1.358, 21.559], [7.333, 9.115, 15.73], [3.899, 7.985, 20.062], [7.392, 6.618, 21.54], [7.202, 3.885, 15.83], [10.67, 7.867, 17.86], [9.14, 3.083, 16.17], [4.021, 3.345, 14.006], [9.139, 6.574, 19.583], [7.402, 9.414, 21.603], [7.261, 2.504, 17.909], [3.823, 2.423, 17.846], [10.445, 1.703, 14.429], [2.146, 5.325, 21.171], [1.978, 9.558, 16.85], [7.392, 2.731, 20.095], [10.659, 5.161, 18.013], [5.752, 1.095, 17.478], [9.144, 5.325, 21.173], [0.199, 8.619, 15.221], [3.948, 5.12, 17.763], [5.65, 0.063, 21.187], [2.151, 1.321, 19.606], [0.298, 3.75, 15.112], [9.147, 9.102, 19.781], [2.15, 0.063, 21.184], [2.933, 9.144, 14.461], [9.196, 1.559, 17.513], [2.191, 1.084, 17.532], [1.98, 4.155, 16.102], [1.117, 5.656, 11.123], [0.939, 10.496, 15.013], [6.014, 0.235, 11.579], [5.648, 9.088, 12.212], [5.534, 5.019, 15.859], [7.764, 8.06, 13.453], [3.989, 3.796, 16.238], [3.241, 0.157, 12.518], [7.834, 4.242, 12.736], [7.791, 5.162, 14.339]]}, "run_times": ["melt and quench of 2 cells with the learned potential PET-MAD, 64 runs (154 atoms): 1,962 to 5,348 s each on 4 vCPUs (AMD EPYC, Intel Xeon).", "r²SCAN relaxation, 128 runs (154 atoms): 89 to 797 s each on 16 vCPUs (AMD EPYC, Intel Xeon).", "HSE06 single point, 4 runs (154 atoms): 390 to 873 s each on 16 vCPUs (AMD EPYC, Intel Xeon)."]}